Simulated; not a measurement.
{"formula": "CaRhPdSn", "space_group": "F-43m", "property": "relaxed structure and formation energy", "method": {"name": "r²SCAN", "program": "dft", "known_error": "On alloys and other crystals with few anions or none in our tests, it missed measured formation enthalpies by 0.05 eV per atom and volumes by 1.5% on average. Its competing phases and elements may have used any of our builds. Put on one zero, their energies agreed within 0.13 meV per atom in nine of ten, but about one magnetic run in fifty ended in another state."}, "notes": ["A learned potential took the relaxation's first steps, and DFT finished it. No distortion of lower symmetry was looked for, except any that an order of spins or orbitals brings, so the crystal may be unstable against one.", "The values with spin–orbit coupling rest on a further run, with no atom moved. All the others leave it out.", "The hull is built from a list of measured and predicted phases of these elements, in the same method. Most of those were relaxed by a learned potential and then loosely by DFT, which in a few left the potential's cell as it was.", "In our tests the cohesive energies of 22 transition metals missed by 0.4 eV per atom on average, and a compound carries its elements' errors in proportion.", "The states at the Fermi level are averaged over about 0.1 eV.", "Our list of phases has no other structure of this formula, so none was compared.", "r²SCAN puts grey tin, the reference for Sn, about 0.1 eV per atom too far below white tin, the metal (against the real difference in Mehl et al., arXiv:2010.07168). So a metal's formation energy can be about 0.1 eV too high for each Sn atom, as our fit to measured intermetallics also finds, with a wide scatter. That changes its energy above the hull only where elemental Sn is a competing phase."], "values": {"formation_energy_eV_per_atom": -0.595, "energy_above_hull_meV_per_atom": 109, "cohesive_energy_eV_per_atom": 4.32, "band_gap_eV": 0.0, "states_at_fermi_level_per_eV_per_atom": 0.67, "unenhanced_sommerfeld_coefficient_mJ_per_K2_per_mol_of_atoms": 1.57, "density_g_per_cm3": 8.38, "volume_Å3_per_atom": 18.23, "magnetic_order": "none", "formation_energy_with_spin_orbit_eV_per_atom": -0.59, "band_gap_with_spin_orbit_eV": 0.0, "states_at_fermi_level_with_spin_orbit_per_eV_per_atom": 0.67, "dimensions_of_bonding": 3, "is_polar": false, "nearest_neighbours_Å": {"Ca–Rh": 2.87, "Pd–Sn": 2.87, "Rh–Sn": 2.87}, "neighbours": {"Ca": "4 Rh at 2.87 Å, 4 Pd at 2.87 Å and 6 Sn at 3.32 Å", "Rh": "4 Ca at 2.87 Å, 4 Sn at 2.87 Å and 6 Pd at 3.32 Å", "Pd": "4 Sn at 2.87 Å, 4 Ca at 2.87 Å and 6 Rh at 3.32 Å", "Sn": "4 Rh at 2.87 Å, 4 Pd at 2.87 Å and 6 Ca at 3.32 Å"}, "lowest_mixture_of_other_formulas": [{"formula": "Ca2Pd3Sn", "space_group": "R-3m", "share_of_atoms": 0.5, "formation_energy_eV_per_atom": -0.806, "structure_is_by_analogy": true}, {"formula": "CaRh3Sn2", "space_group": "P6mm", "share_of_atoms": 0.5, "formation_energy_eV_per_atom": -0.603, "structure_is_from": "Alexandria"}], "energy_above_that_mixture_meV_per_atom": 109}, "structure": {"cell": {"a": 6.632}, "sites": [["Ca", "4a", 0, 0, 0], ["Rh", "4c", 0.25, 0.25, 0.25], ["Pd", "4d", 0.75, 0.75, 0.75], ["Sn", "4b", 0.5, 0.5, 0.5]], "relaxed_in": "r²SCAN", "before_relaxation": {"source": "a calculated one from the Alexandria database", "space_group": "F-43m", "cell": {"a": 6.684}, "sites": [["Ca", "4a", 0, 0, 0], ["Rh", "4c", 0.25, 0.25, 0.25], ["Pd", "4d", 0.75, 0.75, 0.75], ["Sn", "4b", 0.5, 0.5, 0.5]]}}, "notes_on_the_results": {"notes": ["The formation energy is relative to fcc Ca, fcc Rh, fcc Pd (ferromagnetic in r²SCAN, unlike the real metal; the moments lower that metal by about 10 meV per Pd atom) and grey Sn.", "No lower state came from starting with parallel or opposed spins."]}, "run_times": {"relaxation_and_ground_state": ["The learned potential PET-MAD, first guess at the structure, which DFT may not use (4 atoms): 10 s on 4 vCPUs (Intel Xeon).", "r²SCAN single point, 8 runs: from 6 s (4 atoms, 432 k-points, light settings) to 35 s (8 atoms, 256 k-points, spin-polarised, light settings) on 4 vCPUs (Intel Xeon), summing to 1.9 min.", "r²SCAN relaxation, 2 runs (4 atoms, 4 steps): 11 s (8×8×8 k-mesh) and 20 s (14×14×14 k-mesh) on 4 vCPUs (Intel Xeon).", "r²SCAN single point with band energies (4 atoms, 9×9×9 k-mesh, bands at 108 k-points): 15 s on 4 vCPUs (Intel Xeon).", "r²SCAN single point with density of states (4 atoms, 12×12×12 k-mesh): 12 s on 4 vCPUs (Intel Xeon).", "r²SCAN+SOC single point with density of states (4 atoms, 12×12×12 k-mesh): 6 s on 16 vCPUs (AMD EPYC).", "Together these used 14 vCPU-minutes."]}}